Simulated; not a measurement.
{"formula": "GaP", "space_group": "F-43m", "property": "the phonon spectrum, its stability, and the vibrational entropy and zero-point energy", "method": {"name": "harmonic phonons, starting from the crystal as relaxed in r²SCAN", "program": "dft", "settings": {"functional": "r2SCAN"}, "run_in": "r²SCAN", "as_run": ["Harmonic phonons with r²SCAN, by frozen waves at 19 distinct wavevectors, interpolated by phonopy from a superlattice that is at least 21 Å across. The LO–TO splitting is from Born charges and ε∞ found by perturbation theory with r²SCAN."], "by_quantity": ["standard entropy: r²SCAN, harmonic, at 298 K", "heat capacity: r²SCAN, harmonic, at constant volume, at 298 K", "highest phonon at Γ without LO–TO splitting: r²SCAN, harmonic"], "in_general": "Force constants come from frozen waves, after relaxing the crystal again if the functional is another, and the LO–TO splitting from Born charges. Anharmonicity is left out, so a structure that heat keeps stable can have imaginary modes. Soft modes depend strongly on the cell, and therefore on the functional. Nine in ten simple crystals' entropies lie within 6% of measured ones (76 tests; CRC Handbook; Robie and Hemingway, 1995). The DFT code gives the forces and Born charges. Our own scripts find the force constants and frequencies at the calculated wavevectors. phonopy interpolates between them, and the scripts sum over its modes."}, "notes": ["Harmonic phonons with r²SCAN, by frozen waves at 19 distinct wavevectors, interpolated by phonopy from a superlattice that is at least 21 Å across. The LO–TO splitting is from Born charges and ε∞ found by perturbation theory with r²SCAN.", "Dispersion: every mode's frequency in cm⁻¹ along three lines from Γ, in the reciprocal axes of the conventional cell, up to the wave that doubles the primitive cell. A point with * is interpolated. At ζ = 0 the modes have the field of a long wave along that line."], "values": {"has_no_imaginary_phonon_by_r²SCAN": true, "lowest_optical_phonon_at_Γ_(negative_if_imaginary)_by_r²SCAN_in_cm⁻¹": 360, "highest_phonon_at_Γ_without_the_LO_shift_by_r²SCAN_in_cm⁻¹": 360, "lowest_phonon_among_the_waves_that_double_the_cell_(negative_if_imaginary)_by_r²SCAN_in_cm⁻¹": 84, "most_imaginary_phonon_(negative_or_0_if_there_is_none)_by_r²SCAN_in_cm⁻¹": 0, "top_of_the_phonon_spectrum_by_r²SCAN_in_cm⁻¹": 397, "mean_phonon_frequency_by_r²SCAN_in_cm⁻¹": 251, "ratio_of_the_lowest_phonon_gap's_upper_edge_to_its_lower_(1_if_there_is_no_gap)_by_r²SCAN": 1.31, "zero-point_energy_by_r²SCAN_in_meV_per_atom": 46.8, "vibrational_entropy_at_298_K_by_r²SCAN_in_J/(K·mol_of_atoms)": 25.5, "harmonic_heat_capacity_at_298_K_by_r²SCAN_in_J/(K·mol_of_atoms)": 21.7}, "structure": {"cell": {"a": 5.451}, "sites": [["Ga", "4a", 0, 0, 0], ["P", "4c", 0.25, 0.25, 0.25]], "relaxed_in": "r²SCAN", "starting_structure": "a measured one from the Crystallography Open Database"}, "notes_on_the_results": {"notes": ["Stability: no mode is imaginary at the wavevectors that were calculated, and the interpolation finds none between them, though it can miss a weak instability to a uniform strain.", "At Γ the optical modes are at 360 (×3) cm⁻¹. That is without the field of a longitudinal wave, with which the highest is 397 cm⁻¹. No mode elsewhere is higher.", "On the zone's boundary, where a wave doubles the cell, the lowest mode at each point is 84 cm⁻¹ at L and 109 cm⁻¹ at X. The softest has 74% of its kinetic energy on Ga and 26% on P, and moves the atoms mostly across the wavevector. Ga moves furthest.", "Branches, with each element's share of their kinetic energy: 3 from 0 to 252 cm⁻¹ (83% Ga, 17% P); 2 from 329 to 361 cm⁻¹ (82% P, 18% Ga); 1 from 369 to 397 cm⁻¹ (85% P, 15% Ga). The widest gap between them spans 77 cm⁻¹. The lowest gap runs from 252 to 329 cm⁻¹, and the frequency of its upper edge is 1.31 times that of its lower edge.", "The mean frequency is 251 cm⁻¹. By element it is 181 for Ga and 322 for P. At 298 K the root-mean-square displacement along one axis is 0.082 Å for Ga and 0.077 Å for P.", "The zero-point energy is 46.8 meV per atom, and the vibrational free energy, with it, is 9 meV per atom at 298 K, −98 at 600 K and −299 at 1000 K. At 298 K the entropy is 25.5 and the heat capacity at constant volume 21.7 J/(K·mol of atoms), which is 87% of 3R. These leave out anharmonicity and thermal expansion.", "Along (ζ, 0, 0), ζ = 0: 0 (×3), 360 (×2), 397; ζ = 1/4: 59 (×2), 88, 358 (×2), 395; ζ = 1/2: 93 (×2), 167, 356 (×2), 388; ζ = 3/4: 106 (×2), 227, 357 (×2), 377; ζ = 1: 109 (×2), 252, 358 (×2), 369.", "Along (ζ, ζ, 0), ζ = 0: as above; ζ = 1/4: 62, 83, 124, 357, 357, 392; ζ = 1/2: 99, 135, 193, 346, 354, 391; ζ = 3/4: 109, 144, 227, 338, 356, 390; ζ = 1: 109 (×2), 252, 358 (×2), 369.", "Along (ζ, ζ, ζ), ζ = 0: as above; ζ = 1/8*: 43 (×2), 87, 359 (×2), 394; ζ = 1/4: 70 (×2), 162, 357 (×2), 387; ζ = 3/8*: 82 (×2), 214, 358 (×2), 376; ζ = 1/2: 84 (×2), 234, 358 (×2), 372."]}, "run_times": {"this_calculation": ["r²SCAN single point, 16 runs: from 1 s (2 atoms, 8×8×8 k-mesh) to 24 s (8 atoms, 128 k-points) on 4 vCPUs (Intel Xeon), summing to 4.0 min.", "r²SCAN single point, 28 runs (16 atoms, 64 k-points): 14 to 43 s each on 16 vCPUs (Intel Xeon), summing to 12 min.", "r²SCAN DFPT permittivity and Born charges with their ground state (2 atoms, 7×7×7 k-mesh, 8×8×8 k-mesh for the field's response in a reduced basis): 25 s on 4 vCPUs (Intel Xeon).", "phonopy, phonon spectrum and thermal properties from given force constants (2 atoms): 2 s on 4 vCPUs (AMD EPYC).", "phonopy, phonon dispersion from given force constants (2 atoms): 2 s on 4 vCPUs (AMD EPYC).", "Together these used 3.6 vCPU-hours."]}}